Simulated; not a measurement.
{"formula": "Na8Ga2O7", "space_group": "P2_1/c", "property": "point defect", "of": {"defect": "interstitial Ga"}, "method": {"name": "r²SCAN supercell at one k-point, searched from several starting structures in PBEsol, corrected for its size, and set against HSE06's band edges", "program": "VASP 6.6.1, with our DFT code for the band edges and the permittivity, and pydefect 0.10.1 for the correction"}, "notes": ["Charges from +3 to +1 were calculated, in a supercell of 68 atoms whose images lie 8.6 Å apart. There, at one mean-value k-point, away from Γ, VASP relaxed eight defect structures with PBEsol, and then, with r²SCAN, the best at each charge that the defect held. A relaxation stops, often at its first step in the second functional, once it is predicted to gain under 4 meV more in the first or 8 meV in the second, and that gain is counted. One that runs out of steps may have up to 50 meV left. The size correction (after Kumagai and Oba) uses a static permittivity of 7.4 to 9.9 by axis.", "The remaining notes are on the crystal's structure and ground state.", "The gap in r²SCAN is typically 20 to 30% too narrow, by our tests."], "caution": "Some of these results are doubtful; see the notes after them.", "structure": {"cell": {"a": 8.611, "b": 10.914, "c": 9.969, "beta": 107.69}, "sites": [["Na", "4e", -0.0002, 0.2321, 0.1277], ["Na", "4e", 0.0687, 0.0281, 0.6434], ["Na", "4e", 0.1596, 0.5039, 0.4828], ["Na", "4e", 0.2132, 0.2502, 0.9294], ["Na", "4e", 0.2435, 0.5539, 0.7904], ["Na", "4e", 0.3824, 0.026, 0.5781], ["Na", "4e", 0.3946, 0.7402, 0.4679], ["Na", "4e", 0.4139, 0.0381, 0.8566], ["Ga", "4e", 0.1927, 0.7158, 0.154], ["Ga", "4e", 0.4068, 0.2026, 0.226], ["O", "4e", 0.0446, 0.6526, 0.6073], ["O", "4e", 0.1729, 0.616, 0.9976], ["O", "4e", 0.1784, 0.6184, 0.3013], ["O", "4e", 0.2503, 0.1757, 0.6834], ["O", "4e", 0.3979, 0.1115, 0.379], ["O", "4e", 0.394, 0.1106, 0.0675], ["O", "4e", 0.3971, 0.7021, 0.7175]], "relaxed_in": "r²SCAN", "starting_structure": "a measured one from the Crystallography Open Database"}, "values": {"host_band_gap_eV": 3.98, "stable_charges": null, "transition_levels": [{"charges": "+3/+2", "above_valence_band_eV": null, "below_conduction_band_eV": null}, {"charges": "+2/+1", "above_valence_band_eV": null, "below_conduction_band_eV": null}, {"charges": "+1/0", "above_valence_band_eV": 3.9, "below_conduction_band_eV": 0.08, "kind": "shallow donor"}], "formation_energy_with_fermi_level_at_valence_band_top_eV": {"+3": -5.39, "+2": null, "+1": -0.26, "0": 3.64}, "formation_energy_with_fermi_level_in_mid_gap_eV": null, "growth_for_these_energies": {"favours_the_defect": "most", "chemical_potentials_from_elements_at_0_K_eV": {"Ga": -0.19}, "in_equilibrium_with": ["solid Na₇Ga₁₃", "solid NaGaO₂ from the Materials Project"]}, "opposite_growth": {"chemical_potentials_from_elements_at_0_K_eV": {"Ga": -5.12}, "in_equilibrium_with": ["O₂ gas at 1000 K and 1 bar", "solid Na₅GaO₄ from the Materials Project"], "adds_to_formation_energy_eV": 4.94}, "unpaired_electrons": {"+3": 0, "+2": 1, "+1": 0}}, "ground_state": {"method": "r²SCAN", "program": "our DFT code", "energy_above_hull_meV_per_atom": 0, "magnetic_order": "none"}, "notes_on_the_results": {"notes": ["Aligned by the mean electrostatic potential, HSE06's valence-band top lies 0.76 eV below r²SCAN's, and its conduction-band bottom 0.22 eV above r²SCAN's, whose gap is 3.00 eV with the supercell's settings. Unless it is said below, a deep level stays put while those edges move, so its depth changes by that edge's shift.", "The level (+1/0) is shallow: no supercell had that charge, and a hydrogen-like model with a calculated band mass of 0.39 free-electron masses binds it by roughly 0.075 eV.", "At a charge of +3, it has 4 O at 1.88 to 1.91 Å, and one Na atom has moved 2.1 Å away from it. At a charge of +1, it has 3 O at 2.03 to 2.27 Å, and one Na atom has moved 2.1 Å away from it. At a charge of +2 the defect has the localised electron. 31% of its orbital is on one Ga, with 33% in all on three O nearby. The Ga's 4 bonds to O, of 1.88 to 1.91 Å, lengthen by between 0.12 and 0.18 Å.", "From its element at 0 K, whatever else that would form, it costs 0.19 eV less.", "The following capture's numbers are only for information, and aren't settled, since the energy of one of its two charges isn't. At a charge of +2 the defect can capture a hole from the valence-band top, which frees 2.55 eV. The atoms then move, by 2.5 amu^½ Å in mass-weighted distance, and give 1.31 eV to phonons, so the emission peaks at 1.24 eV. Of that relaxation, 0.46 eV is the correction for the cell's size, mostly for the ions' polarisation beyond it. The motion and its forces are only those within the cell. By the forces that set off that motion, the phonons' mean energy is 52 meV, and so the Huang–Rhys factor is 25. That makes the band 0.62 eV wide at half its height in the cold, and 0.71 eV at 300 K. The two states' parabolas cross 0.29 eV up, which is the classical barrier to capture without light. Any error in HSE06's gap passes into these energies.", "No run was made at a charge of 0, so a deeper state there isn't ruled out. No run was made at a negative charge, since the search stops where PBEsol shows no level of the defect's own for more electrons, so such a state isn't ruled out.", "At a charge of +2 the electron is loosely trapped. In our tests such ones came out up to 1.1 eV deeper than in HSE06, so that charge's energy and levels aren't settled. That charge may be the lowest in mid-gap, so the energy there isn't settled.", "These numbers aren't settled, and are only for information. The charges that came out stable are +3, +2, +1 and 0. With the Fermi level at the valence-band top, the formation energy came out at −2.84 eV at a charge of +2. A localised carrier's energy is from an orbital of the distorted cell without it, and moves with its band edge from r²SCAN to HSE06. Counted from the valence-band top, the runs put the level (+3/+2) at 2.55 eV and the level (+2/+1) at 2.58 eV. In mid-gap the formation energy came out at 0.58 eV.", "O₂ is taken as no richer than at 1000 K and 1 bar, and all else is at 0 K. With the Fermi level less than 1.80 eV above the valence-band top its energy is below zero, so it would form until it had pushed the Fermi level back.", "The size correction reaches 2.2 eV, so the energy at a charge of +3 is less sure. Only its likeliest places were calculated, so a lower one may have been missed. At a charge of +3 and +1 it has pushed one Na so far that it may have taken that atom's site, and left that atom as the interstitial. The two may then cost less apart. Only the nearest neighbours are listed, so longer bonds may be left out. HSE06 often makes so wide a gap too narrow, by a few tenths of an eV or, in the widest, by over 2 eV, so levels may lie further from one edge or both than is given, and one just inside the true gap may be missed. The edges' error also passes into the formation energies of charged states, and of those with a shallow or localised carrier."], "on_the_method": {"known_error": "This sort of defect wasn't checked systematically, but donors' levels deeper than 0.1 eV were 0.4 eV from measured ones on average, and anion vacancies' 0.6 eV; formation energies were 0.5 eV off for Schottky and Frenkel pairs, nearly all in halides, and a like calculation of neutral oxygen vacancies was 0.8 eV off."}}, "run_times": {"this_property": ["Our DFT code, r²SCAN single point (68 atoms, 12 k-points): 8 s on 16 vCPUs (AMD EPYC).", "Our DFT code, HSE06 single point with band energies (68 atoms, 12 k-points, bands at 1 k-point): 4.1 min on 32 vCPUs (AMD EPYC).", "Our DFT code, r²SCAN single point with band energies (68 atoms, 24 k-points, bands at 4 k-points): 17 s on 16 vCPUs (AMD EPYC).", "Our DFT code, r²SCAN DFPT Γ-point phonons, permittivity and Born charges with their ground state (68 atoms, 12 k-points, further k-points of its own for the field's response): 6.3 min on 16 vCPUs (AMD EPYC).", "pydefect, finite-size charge corrections, 17 runs: 1 to 5 s each on 4 vCPUs (AMD EPYC), summing to 39 s.", "Its runs, timed or not, include those on the perfect crystal, and any on an element, but not those behind its hull of competing phases."]}}